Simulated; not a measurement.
{"formula": "CsDyZnTe3", "space_group": "Cmcm", "property": "orbital make-up of the electronic states", "method": {"name": "r²SCAN+rVV10, with Löwdin's projections of the states", "program": "our DFT code", "known_error": "In our tests on 61 crystals, our DFT code and VASP agreed within 0.05 eV on a centre and 1 point on a share nine times in ten, but another choice of orbitals often changes a share by 10 to 60% of itself, and typically moves a centre by 0.1 eV, or by 0.3 for an early metal's d and 0.7 for a metal's p."}, "notes": ["Our DFT code projects the states on free atoms' orbitals, made orthogonal by Löwdin's method, and our own script averages over energy, so counts and shares are approximate.", "A shell's centre is the mean energy of the middle 80% of its filled states, over all its element's atoms, and its marks are the means around their 10% and 90% points. Its count includes its share of the bonds, so a formally empty shell has one too.", "In our tests against measurement (in arXiv:1505.05245 and arXiv:2007.11150), r²SCAN put the d states of Zn and Cd 1.6 to 3.2 eV too high.", "Energies are from the valence-band top, and states are counted down to −17 eV. A shell may have gaps between its marks, so its centre is a mean and needn't be a level. Weight in a distant band can pull a mark far out, and the centre too.", "The shares of the highest filled and the lowest empty state are means over any states that are degenerate with them. Those within 0.3 eV can differ, since a flatter band nearby can outweigh that state.", "The rest of the states lies in shells that aren't named, such as most elements' outer s, or in no orbital, as between the atoms. Most metals' empty p shells aren't projected on, so their neighbours' counts and shares take in part of that weight.", "The empty d shell of Cs isn't projected on, so the other atoms' shares take in part of that weight.", "The d shell of Dy is wide enough to take in part of the neighbours' states, so its weight in the filled states can be too high.", "These states are calculated without spin–orbit coupling, which would split Cs 5p and Te 5p.", "The remaining notes are on the crystal's structure and ground state.", "Dy is calculated as trivalent, with its 4f electrons held in the core, so their moment and levels are left out. Its PAW file is pslibrary's, regenerated with an added f projector that was set by agreement with VASP.", "The gap in r²SCAN+rVV10 is typically 20 to 30% too narrow, by our tests.", "With spin–orbit coupling a gap in r²SCAN+rVV10 is usually too narrow, so it needn't be nearer the real one than the gap without.", "The ground state's values with spin–orbit coupling are our DFT code's without it, plus the changes that VASP finds in r²SCAN, since our DFT code can't add it with our PAW files that hold 4f electrons in the core."], "caution": "The crystal's structure or ground state is in some doubt; see the notes after the results.", "values": {"filled_shells": {"Cs 5p": {"electrons_per_atom": 6.0, "centre_eV": -8.58, "lower_mark_eV": -8.8, "upper_mark_eV": -8.5}, "Dy 5d": {"electrons_per_atom": 1.9, "centre_eV": null, "lower_mark_eV": null, "upper_mark_eV": -1.3}, "Zn 3d": {"electrons_per_atom": 10.0, "centre_eV": -6.97, "lower_mark_eV": -7.0, "upper_mark_eV": -6.9}, "Te 5s": {"electrons_per_atom": 1.8, "centre_eV": -10.64, "lower_mark_eV": -11.3, "upper_mark_eV": -8.3}, "Te 5p": {"electrons_per_atom": 4.9, "centre_eV": -1.95, "lower_mark_eV": -3.8, "upper_mark_eV": -0.8}}, "shares_within_0.3_eV_of_the_valence_band_top_percent": {"Te 5p": 95, "Dy 5d": 2, "Zn 3d": 1, "the rest": 2}, "shares_within_0.3_eV_of_the_conduction_band_bottom_percent": {"Dy 5d": 63, "Te 5p": 10, "Te 5s": 1, "the rest": 26}, "shares_of_the_highest_filled_state_percent": {"Te 5p": 98, "Zn 3d": 1, "the rest": 1}, "shares_of_the_lowest_empty_state_percent": {"Dy 5d": 66, "Te 5p": 7, "the rest": 26}}, "structure": {"cell": {"a": 4.376, "b": 16.74, "c": 11.604}, "sites": [["Cs", "4c", 0, 0.2556, 0.25], ["Dy", "4a", 0, 0, 0], ["Zn", "4c", 0, 0.5402, 0.25], ["Te", "4c", 0, 0.9419, 0.25], ["Te", "8f", 0, 0.377, 0.557]], "relaxed_in": "r²SCAN+rVV10", "starting_structure": "a measured one from the Crystallography Open Database"}, "ground_state": {"method": "r²SCAN+rVV10", "program": "our DFT code", "energy_above_hull_meV_per_atom": 0, "magnetic_order_without_4f_moments": "none"}, "notes_on_the_results": {"notes": ["Part of Dy 5d lies far down, among the s bands, which pull its lower mark down to −9.5 eV, and can pull its centre too, which comes out at −2.84 eV, so neither is given as a value.", "The highest energy at which Cs 5p holds most of the states is −8.38 eV, and the next band begins 1.30 eV above that.", "The remaining notes are on the crystal's structure and ground state.", "The ground state's band edges weren't searched for again with spin–orbit coupling, so its gap with that may be too wide."]}, "run_times": {"this_property": ["Our DFT code, r²SCAN+rVV10 single point with density of states (12 atoms, 108 k-points, 845-point k-mesh for the density of states): 50 s on 16 vCPUs (AMD EPYC)."]}}